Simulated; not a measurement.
{"step": "cyclo[C(CH2CH3)CH2CH2CHCH]* → EtCpH* + H*", "abbreviations": {"EtCpH": "1-ethylcyclopentadiene, C7H10"}, "face": "IrAl(110)", "about": "Part of a network of reactions for the thermal atomic layer deposition of IrAl on itself. The slab was cut from the crystal at rev-vdW-DF2's lattice (a = 3.006 Å), and is 6.5 Å thick, with its lowest 50% of atoms held and Al and Ir outermost. In rev-vdW-DF2 it had the lowest surface energy, by only 1 to 3%, of 8 endings of 5 low-index faces that aren't polar, each in its smallest cell, at chemical potentials midway between those of the film's equilibria with its two neighbouring solids. In rev-vdW-DF2's tests of this slab with Cl, CO and an adatom, a finer k-mesh than the energies' moved an energy of adsorption by up to 0.04 eV (2.2%), a wider cell (where the site was the same) by 0.02 eV (1.0%), and more held layers by 0.08 eV (4.1%), where the percentages are of those energies' mean size.", "method": "Plane-wave PAW DFT in our DFT code. rev-vdW-DF2 made the structures and vibrations, from starts that learned potentials proposed, and r²SCAN+rVV10, optB88-vdW and RPBE are single points on those structures. optB88-vdW is close kin to rev-vdW-DF2, so their agreement shows little, and RPBE has no dispersion, so it binds large fragments too weakly. A star marks what is adsorbed. Each fragment is alone in its cell on a clean face, where a film that grows is crowded and rough. Energies are electronic, with no zero-point energy unless they say so. The slab is Al32Ir32, with its lowest 32 atoms held, in a cell of 1.02 nm² by 25 Å, with a dipole correction. Its k-mesh is 2×2 shifted for structures and 3×3 for energies, which are extrapolated from a Gaussian smearing of 0.2 eV. Each energy had a search for lower electronic states. rev-vdW-DF2's also tested for a magnet, and the other methods have spin only where it found one. Wavenumbers are with the slab held still, so by the reduced mass the stretch of a bond to one of its atoms is too low, by up to about half where that atom is much the lighter. Reactants and products are each at their lowest found, and apart, from runs that aren't among those timed here. Atoms count as bonded within 1.22 times the sum of their covalent radii plus 0.1 Å, and hollows of different stacking aren't told apart.", "search": "The learned potential PET-MAD began 18 scans and 40 guesses with the bonds half made, and refined the lowest, which it also tried at 24 other places. Another learned potential climbed from 32 copies of the lowest tops. DFT tried 4 of the lowest paths, and a lower one may exist. Moves between sites and conformers are taken to be faster than the step. One calculator jumped between all these structures, which is the likely cause of any warning on its trajectory's energy.", "known_errors": ["Against 15 barriers of small molecules on Ru, Rh, Ir and NiAl, derived from measurements (three are those of functionals that match molecular beams, one of them RPBE), the mean absolute error was 0.41 eV (46% of the mean size) in rev-vdW-DF2, 0.50 (55%) in r²SCAN+rVV10, 0.35 (39%) in optB88-vdW and 0.16 (18%) in RPBE. On average rev-vdW-DF2 put the 7 from the gas 0.56 eV (77%) too low, the 5 splittings on the surface 0.29 eV (31%) too low and the 3 recombinations 0.28 eV (22%) too high. In rev-vdW-DF2, 29 differences between them of over 0.2 eV (0.87 on average) were 58% off, and 86% had the right sign. So rev-vdW-DF2 missed our pass mark (0.2 eV and 25%, with differences under 50% off and 85% right in sign). RPBE met it. Trends between faces are barely tested. No measured case had a halogen, a precursor or a large ligand, or was on Mo or a silicide.", "A random 162 steps were searched again on PET-MAD alone, about three times as hard and from another seed. In rev-vdW-DF2 its top was over 0.1 eV lower (about 14% of a typical barrier) in 24, and that much higher in 11. Only 10 of the lower ones were converged saddles that lead to the products, and those were at most 0.5 eV lower.", "As a test of the program alone, VASP made r²SCAN+rVV10 single points on the same structures for 1099 steps of smaller fragments without spin. Its barriers differed from our DFT code's by a mean 0.004 eV (0.6% of their mean size), and by at most 0.03."], "outcome": "The top is a saddle that was converged on DFT's forces, with a negative curvature along its mode. DFT relaxations from its two sides gave the structures before and after it. Those could stop at 0.05 eV/Å, so either may be a shelf and no true minimum.", "top_above_the_reactants_eV": {"rev-vdW-DF2": 0.61, "r²SCAN+rVV10": 0.46, "optB88-vdW": 0.74, "RPBE": 0.65, "range": "0.28 eV, 46% of their mean size (0.28 eV without RPBE)"}, "reaction_energy_eV": {"rev-vdW-DF2": -0.65, "r²SCAN+rVV10": -0.83, "optB88-vdW": -0.53, "RPBE": -0.62, "range": "0.30 eV, 46% of their mean size (0.30 eV without RPBE)", "signs": "agree"}, "rates": {"about": "By transition-state theory, at kT/h over the highest in free energy of the top and the two sides, with no tunnelling, diffusion or count of equivalent paths. Where two fragments meet, a constant is per site, and is to be multiplied by both coverages. The adsorbate's atoms vibrate harmonically on a rigid slab, with imaginary modes and those under 50 cm⁻¹ raised to that, which understates the entropy of what is loosely bound.", "°C": [200, 300, 400], "forward": {"rev-vdW-DF2_zero_point_change_to_the_top_eV": -0.13, "rev-vdW-DF2_prefactor_over_the_top_at_300_°C_per_s": "5.0e+12", "log10_rate_constant_per_s": {"rev-vdW-DF2": [7.6, 8.6, 9.2], "r²SCAN+rVV10": [9.1, 9.8, 10.3], "optB88-vdW": [6.1, 7.3, 8.2], "RPBE": [7.1, 8.2, 8.9], "range": [3.0, 2.5, 2.1], "range_without_RPBE": [3.0, 2.5, 2.1]}}, "backward": {"rev-vdW-DF2_zero_point_change_to_the_top_eV": -0.01, "rev-vdW-DF2_prefactor_over_the_top_at_300_°C_per_s": "2.5e+12", "log10_rate_constant_per_s": {"rev-vdW-DF2": [-0.9, 1.4, 3.1], "r²SCAN+rVV10": [-1.2, 1.2, 2.8], "optB88-vdW": [-1.1, 1.3, 3.0], "RPBE": [-1.0, 1.3, 3.0], "range": [0.3, 0.2, 0.3], "range_without_RPBE": [0.3, 0.2, 0.3]}}}, "in_rev-vdW-DF2": {"apart": {"cyclo[C(CH2CH3)CH2CH2CHCH]*": "C to 1 Ir (×3)", "EtCpH*": "C to 1 Ir (×4)", "H*": "H to 1 Ir"}, "along_the_path": {"before": {"eV_against_the_top_on_the_structures_mesh": -0.72, "parting_C13–H14_Å": 1.1, "bonded": "C to 1 Ir (×3)"}, "top": {"eV_against_the_top_on_the_structures_mesh": 0.0, "parting_C13–H14_Å": 1.54, "bonded": "C to 1 Ir (×3); C to 1 Al and 1 Ir; H to 1 Ir"}, "after": {"eV_against_the_top_on_the_structures_mesh": -0.06, "parting_C13–H14_Å": 1.99, "bonded": "C to 1 Ir (×3); C to 1 Al and 1 Ir; H to 1 Al and 1 Ir"}}, "at_the_top": {"bonds_to_the_slab_Å": {"C8–Ir(s)": [2.24], "C9–Ir(s)": [2.19], "C11–Ir(s)": [2.27], "C11–Al(s)": [2.5], "C13–Ir(s)": [2.3], "H14–Ir(s)": [1.68]}, "own_bonds_Å": {"C1–C5": 1.53, "C5–C8": 1.52, "C8–C9": 1.45, "C9–C11": 1.51, "C11–C13": 1.45, "C8–C16": 1.53, "C13–C16": 1.52}, "bader_charge_e": -0.42, "bader_charges_e": {"C1": 0.03, "C5": 0.05, "C8": -0.08, "C9": -0.19, "C11": -0.21, "C13": -0.06, "C16": 0.02}, "work_function_eV": {"clean": 5.22, "with_it": 3.94}, "d_band_centre_of_the_bonded_atoms_when_clean_eV": -1.69, "largest_move_of_a_slab_atom_Å": 0.25, "wavenumbers_cm-1": "497i 51 104 116 143 184 209 225 313 328 349 436 476 516 584 607 730 773 809 876 901 911 934 944 950 1011 1032 1043 1091 1126 1140 1174 1237 1259 1271 1297 1308 1354 1358 1422 1427 1446 1453 1797 2882 2897 2918 2941 2942 3004 3010 3028 3039 3053", "structure_Å": "C1 0.00 0.00 4.39; H2 0.13 -0.94 4.94; H3 -1.03 0.35 4.56; H4 0.68 0.74 4.84; C5 0.30 -0.14 2.89; H6 0.30 0.86 2.43; H7 1.33 -0.54 2.76; C8 -0.69 -1.02 2.15; C9 -2.03 -0.55 1.87; H10 -2.40 0.41 2.24; C11 -2.97 -1.73 1.88; H12 -4.00 -1.61 2.23; C13 -2.21 -2.91 2.25; H14 -1.95 -3.95 1.14; H15 -2.71 -3.69 2.83; C16 -0.81 -2.47 2.64; H17 0.00 -3.16 2.32; H18 -0.78 -2.47 3.75; Ir(s) -0.95 -0.62 -0.04; Al(s) -3.64 -0.48 -0.17; Ir(s) -2.68 -2.97 0.00"}}, "run_times": ["a search for a fragment's poses with the learned potential PET-MAD (82 atoms): 567 s on 16 vCPUs (AMD EPYC).", "a search for a step's saddles with the learned potential PET-MAD (82 atoms): 480 s on 16 vCPUs (AMD EPYC).", "rev-vdW-DF2 search for a saddle and its ends in our DFT code, with the learned potential PET-MAD choosing the steps, 2 runs (82 atoms): 272 to 1,786 s each on 16 vCPUs (AMD EPYC).", "rev-vdW-DF2 relaxation of a slab in our DFT code (64 atoms): 18 s on 16 vCPUs (AMD EPYC).", "rev-vdW-DF2 single point on a slab in our DFT code, with a search for lower electronic states, 3 runs (64 to 82 atoms): 13 to 464 s each on 16 vCPUs (AMD EPYC, Intel Xeon).", "r²SCAN+rVV10 single point on a slab in our DFT code, with a search for lower electronic states, 2 runs (64 to 82 atoms): 79 to 308 s each on 16 vCPUs (AMD EPYC, Intel Xeon).", "optB88-vdW single point on a slab in our DFT code, with a search for lower electronic states, 2 runs (64 to 82 atoms): 30 to 49 s each on 16 vCPUs (AMD EPYC).", "RPBE single point on a slab in our DFT code, with a search for lower electronic states, 2 runs (64 to 82 atoms): 19 to 32 s each on 16 vCPUs (AMD EPYC).", "searches for saddles and their ends with a learned potential, and not DFT (82 atoms): 29 s on one shared H100.", "rev-vdW-DF2 force constants of an adsorbate by finite differences in our DFT code, 3 runs (82 atoms): 545 to 1,811 s each on 16 vCPUs (Intel Xeon)."]}